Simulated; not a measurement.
{"material": "amorphous BTaO₄ on GaN", "family": "amorphous insulators on GaN and silicon carbide", "design": {"channel": "GaN", "host": "Ta", "guest": "B", "share": 0.5, "nitrogen": 0}, "what": "one periodic stack of amorphous BTaO₄ and GaN(0001), with two interfaces", "formula": "Ga120Ta19B19H18N120O85", "method": "Quenched from the melt with the learned potential PET-MAD, and partly relaxed in r²SCAN with the channel's inner planes held. The barriers use this stack's line-up, HSE06 edges for the channel, and dielectric-dependent PBE0 edges for the vibrating glass. The channel is two mirrored halves, whose backs are capped with hydrogen and face each other across a gap.", "check_against_measurements": {"summary": "Barriers for holes were compared with 18 photoemission values from three groups, mostly of simple oxides on GaN. A change of insulator within one group's values was 0.63 eV off, against 1.03 eV for predicting no change, but among the metal oxides alone it was hardly better than predicting no change. Barriers for electrons failed the same check (1.6 eV off, no better than no change), and oxynitrides, the interface's own dipole and the other properties are unchecked.", "properties": {"barrier for holes": {"bar": "missed, with an error in a change of 0.63 eV, where 0.5 was allowed and predicting no change gives 1.03", "least_change_taken_as_resolved": "0.65 eV"}}, "failed": {"barrier for electrons": "an error in a change of 1.63 eV, against a bar of 0.50 and 1.60 for predicting no change"}}, "known_limit": "Against 12 measured cases on GaN and SiC, ten of this method's conduction edges were within about 0.8 eV, as often high as low. MgO's was about 3 eV too low, and that of an oxide of Al and Ti 1.5 eV too high. So a change in the barrier for electrons between insulators was no better than predicting none.", "caveats": ["By our own rule, a cell is partly crystallised if its cations' strongest Bragg peak is over half a perfect crystal's. Glassy ones have 0.15 to 0.4 of it, and some lie between.", "The hybrid's gaps of these glasses can miss those of real films by about 2 eV either way. Silica's is 9.9 eV against a measured 8.9 (Afanas'ev and Stesmans, 2000), and MgO's barriers on GaN are 2.3 eV for holes and 0.1 for electrons, against a measured 1.2 and 2.8 (Supardan and colleagues, 2019)."], "against_photoemission": "This very pair wasn't compared. In the check's Ta₂O₅ on GaN, the insulator's conduction edge over the channel's valence edge is 0.78 eV above one group's measured value, and the barrier for holes is 0.44 eV above one group's measured value. This design may miss by another amount.", "quench_ps": 14.1, "partly_crystallised": false, "strongest_bragg_peak_of_the_cations": 0.207, "barriers_ev": {"electrons": 1.33, "holes": 2.037}, "r2scan_gap_at_one_k_point_ev": 1.939, "largest_force_left_ev_angstrom": 0.101, "structure_from_learned_potential": {"lattice_angstrom": [[9.567, 5.524, 0.0], [-9.567, 5.524, 0.0], [0.0, 0.0, 47.434]], "sites_fractional": [["Ga", 0.0012, 0.5006, 0.5912], ["Ga", 0.1671, 0.8374, 0.5934], ["Ga", 0.9992, 0.0038, 0.5912], ["Ga", 0.1622, 0.328, 0.5927], ["Ga", 0.3319, 0.6635, 0.5906], ["Ga", 0.3362, 0.1706, 0.5914], ["Ga", 0.4934, 0.4994, 0.5902], ["Ga", 0.6643, 0.8336, 0.5931], ["Ga", 0.5015, 0.0017, 0.5903], ["Ga", 0.6683, 0.3443, 0.5896], ["Ga", 0.8357, 0.6701, 0.5927], ["Ga", 0.8296, 0.1753, 0.5929], ["N", 0.167, 0.6702, 0.579], ["N", 0.3343, 0.002, 0.5786], ["N", 0.1686, 0.1663, 0.5776], ["N", 0.3253, 0.4941, 0.5769], ["N", 0.4998, 0.8328, 0.578], ["N", 0.4982, 0.3367, 0.5765], ["N", 0.6656, 0.6672, 0.579], ["N", 0.8283, 0.0045, 0.5796], ["N", 0.6651, 0.1738, 0.5776], ["N", 0.839, 0.5081, 0.5774], ["N", 0.0009, 0.8372, 0.5784], ["N", 0.999, 0.3324, 0.5779], ["Ga", 0.1666, 0.6674, 0.5374], ["Ga", 0.3331, 0.0002, 0.5372], ["Ga", 0.1673, 0.1671, 0.5369], ["Ga", 0.3317, 0.4984, 0.5365], ["Ga", 0.5004, 0.8329, 0.5369], ["Ga", 0.4994, 0.3336, 0.5362], ["Ga", 0.6669, 0.6668, 0.5374], ["Ga", 0.8323, 0.0008, 0.5377], ["Ga", 0.667, 0.1678, 0.5367], ["Ga", 0.8346, 0.5017, 0.5367], ["Ga", 0.0005, 0.8338, 0.5374], ["Ga", 0.0001, 0.3328, 0.5371], ["N", 0.0, 0.5, 0.5233], ["N", 0.1667, 0.8333, 0.5233], ["N", 0.0, 0.0, 0.5233], ["N", 0.1667, 0.3333, 0.5233], ["N", 0.3333, 0.6667, 0.5233], ["N", 0.3333, 0.1667, 0.5233], ["N", 0.5, 0.5, 0.5233], ["N", 0.6667, 0.8333, 0.5233], ["N", 0.5, 0.0, 0.5233], ["N", 0.6667, 0.3333, 0.5233], ["N", 0.8333, 0.6667, 0.5233], ["N", 0.8333, 0.1667, 0.5233], ["Ga", 0.0, 0.5, 0.482], ["Ga", 0.1667, 0.8333, 0.482], ["Ga", 0.0, 0.0, 0.482], ["Ga", 0.1667, 0.3333, 0.482], ["Ga", 0.3333, 0.6667, 0.482], ["Ga", 0.3333, 0.1667, 0.482], ["Ga", 0.5, 0.5, 0.482], ["Ga", 0.6667, 0.8333, 0.482], ["Ga", 0.5, 0.0, 0.482], ["Ga", 0.6667, 0.3333, 0.482], ["Ga", 0.8333, 0.6667, 0.482], ["Ga", 0.8333, 0.1667, 0.482], ["N", 0.1667, 0.6667, 0.4685], ["N", 0.3333, 1.0, 0.4685], ["N", 0.1667, 0.1667, 0.4685], ["N", 0.3333, 0.5, 0.4685], ["N", 0.5, 0.8333, 0.4685], ["N", 0.5, 0.3333, 0.4685], ["N", 0.6667, 0.6667, 0.4685], ["N", 0.8333, 1.0, 0.4685], ["N", 0.6667, 0.1667, 0.4685], ["N", 0.8333, 0.5, 0.4685], ["N", 0.0, 0.8333, 0.4685], ["N", 1.0, 0.3333, 0.4685], ["Ga", 0.1667, 0.6667, 0.4273], ["Ga", 0.3333, 1.0, 0.4273], ["Ga", 0.1667, 0.1667, 0.4273], ["Ga", 0.3333, 0.5, 0.4273], ["Ga", 0.5, 0.8333, 0.4273], ["Ga", 0.5, 0.3333, 0.4273], ["Ga", 0.6667, 0.6667, 0.4273], ["Ga", 0.8333, 1.0, 0.4273], ["Ga", 0.6667, 0.1667, 0.4273], ["Ga", 0.8333, 0.5, 0.4273], ["Ga", 0.0, 0.8333, 0.4273], ["Ga", 1.0, 0.3333, 0.4273], ["N", 0.0, 0.5, 0.4138], ["N", 0.1667, 0.8333, 0.4138], ["N", 0.0, 0.0, 0.4138], ["N", 0.1667, 0.3333, 0.4138], ["N", 0.3333, 0.6667, 0.4138], ["N", 0.3333, 0.1667, 0.4138], ["N", 0.5, 0.5, 0.4138], ["N", 0.6667, 0.8333, 0.4138], ["N", 0.5, 0.0, 0.4138], ["N", 0.6667, 0.3333, 0.4138], ["N", 0.8333, 0.6667, 0.4138], ["N", 0.8333, 0.1667, 0.4138], ["Ga", 0.0, 0.5, 0.3725], ["Ga", 0.1667, 0.8333, 0.3725], ["Ga", 0.0, 0.0, 0.3725], ["Ga", 0.1667, 0.3333, 0.3725], ["Ga", 0.3333, 0.6667, 0.3725], ["Ga", 0.3333, 0.1667, 0.3725], ["Ga", 0.5, 0.5, 0.3725], ["Ga", 0.6667, 0.8333, 0.3725], ["Ga", 0.5, 0.0, 0.3725], ["Ga", 0.6667, 0.3333, 0.3725], ["Ga", 0.8333, 0.6667, 0.3725], ["Ga", 0.8333, 0.1667, 0.3725], ["N", 0.1667, 0.6667, 0.359], ["N", 0.3333, 1.0, 0.359], ["N", 0.1667, 0.1667, 0.359], ["N", 0.3333, 0.5, 0.359], ["N", 0.5, 0.8333, 0.359], ["N", 0.5, 0.3333, 0.359], ["N", 0.6667, 0.6667, 0.359], ["N", 0.8333, 1.0, 0.359], ["N", 0.6667, 0.1667, 0.359], ["N", 0.8333, 0.5, 0.359], ["N", 0.0, 0.8333, 0.359], ["N", 1.0, 0.3333, 0.359], ["H", 0.3333, 1.0, 0.3375], ["H", 0.1667, 0.1667, 0.3375], ["H", 0.3333, 0.5, 0.3375], ["H", 0.5, 0.8333, 0.3375], ["H", 0.6667, 0.6667, 0.3375], ["H", 0.6667, 0.1667, 0.3375], ["H", 0.8333, 0.5, 0.3375], ["H", 0.0, 0.8333, 0.3375], ["H", 1.0, 0.3333, 0.3375], ["Ga", 0.9938, 0.4975, 0.0013], ["Ga", 0.1654, 0.8326, 0.0003], ["Ga", 0.9991, 0.0048, 0.0015], ["Ga", 0.1658, 0.3323, 0.0014], ["Ga", 0.3262, 0.6634, 0.9976], ["Ga", 0.3307, 0.164, 0.0006], ["Ga", 0.4991, 0.496, 0.0036], ["Ga", 0.6547, 0.8254, 0.9996], ["Ga", 0.5067, 0.0003, 0.9986], ["Ga", 0.6602, 0.3276, 0.0038], ["Ga", 0.8322, 0.6684, 0.0022], ["Ga", 0.8311, 0.1657, 0.998], ["N", 0.1627, 0.6655, 0.0133], ["N", 0.3357, 0.9971, 0.0125], ["N", 0.1652, 0.1653, 0.0149], ["N", 0.3336, 0.5025, 0.013], ["N", 0.4909, 0.8273, 0.013], ["N", 0.4932, 0.3277, 0.016], ["N", 0.6658, 0.6662, 0.0149], ["N", 0.8252, 0.9944, 0.012], ["N", 0.6693, 0.1662, 0.0145], ["N", 0.8285, 0.4999, 0.0141], ["N", 0.9997, 0.8361, 0.0139], ["N", 0.9987, 0.3342, 0.0141], ["Ga", 0.1669, 0.6667, 0.0544], ["Ga", 0.3345, 0.9997, 0.0541], ["Ga", 0.167, 0.1667, 0.0553], ["Ga", 0.333, 0.5011, 0.0546], ["Ga", 0.4982, 0.8323, 0.0541], ["Ga", 0.4986, 0.3321, 0.056], ["Ga", 0.667, 0.6674, 0.0554], ["Ga", 0.8317, 0.9994, 0.054], ["Ga", 0.6674, 0.1657, 0.055], ["Ga", 0.8332, 0.5003, 0.0553], ["Ga", 0.0006, 0.8342, 0.055], ["Ga", 0.9994, 0.333, 0.0547], ["N", 0.0, 0.5, 0.0682], ["N", 0.1667, 0.8333, 0.0682], ["N", 0.0, 0.0, 0.0682], ["N", 0.1667, 0.3333, 0.0682], ["N", 0.3333, 0.6667, 0.0682], ["N", 0.3333, 0.1667, 0.0682], ["N", 0.5, 0.5, 0.0682], ["N", 0.6667, 0.8333, 0.0682], ["N", 0.5, 0.0, 0.0682], ["N", 0.6667, 0.3333, 0.0682], ["N", 0.8333, 0.6667, 0.0682], ["N", 0.8333, 0.1667, 0.0682], ["Ga", 0.0, 0.5, 0.1095], ["Ga", 0.1667, 0.8333, 0.1095], ["Ga", 0.0, 0.0, 0.1095], ["Ga", 0.1667, 0.3333, 0.1095], ["Ga", 0.3333, 0.6667, 0.1095], ["Ga", 0.3333, 0.1667, 0.1095], ["Ga", 0.5, 0.5, 0.1095], ["Ga", 0.6667, 0.8333, 0.1095], ["Ga", 0.5, 0.0, 0.1095], ["Ga", 0.6667, 0.3333, 0.1095], ["Ga", 0.8333, 0.6667, 0.1095], ["Ga", 0.8333, 0.1667, 0.1095], ["N", 0.1667, 0.6667, 0.123], ["N", 0.3333, 1.0, 0.123], ["N", 0.1667, 0.1667, 0.123], ["N", 0.3333, 0.5, 0.123], ["N", 0.5, 0.8333, 0.123], ["N", 0.5, 0.3333, 0.123], ["N", 0.6667, 0.6667, 0.123], ["N", 0.8333, 1.0, 0.123], ["N", 0.6667, 0.1667, 0.123], ["N", 0.8333, 0.5, 0.123], ["N", 0.0, 0.8333, 0.123], ["N", 1.0, 0.3333, 0.123], ["Ga", 0.1667, 0.6667, 0.1643], ["Ga", 0.3333, 1.0, 0.1643], ["Ga", 0.1667, 0.1667, 0.1643], ["Ga", 0.3333, 0.5, 0.1643], ["Ga", 0.5, 0.8333, 0.1643], ["Ga", 0.5, 0.3333, 0.1643], ["Ga", 0.6667, 0.6667, 0.1643], ["Ga", 0.8333, 1.0, 0.1643], ["Ga", 0.6667, 0.1667, 0.1643], ["Ga", 0.8333, 0.5, 0.1643], ["Ga", 0.0, 0.8333, 0.1643], ["Ga", 1.0, 0.3333, 0.1643], ["N", 0.0, 0.5, 0.1778], ["N", 0.1667, 0.8333, 0.1778], ["N", 0.0, 0.0, 0.1778], ["N", 0.1667, 0.3333, 0.1778], ["N", 0.3333, 0.6667, 0.1778], ["N", 0.3333, 0.1667, 0.1778], ["N", 0.5, 0.5, 0.1778], ["N", 0.6667, 0.8333, 0.1778], ["N", 0.5, 0.0, 0.1778], ["N", 0.6667, 0.3333, 0.1778], ["N", 0.8333, 0.6667, 0.1778], ["N", 0.8333, 0.1667, 0.1778], ["Ga", 0.0, 0.5, 0.219], ["Ga", 0.1667, 0.8333, 0.219], ["Ga", 0.0, 0.0, 0.219], ["Ga", 0.1667, 0.3333, 0.219], ["Ga", 0.3333, 0.6667, 0.219], ["Ga", 0.3333, 0.1667, 0.219], ["Ga", 0.5, 0.5, 0.219], ["Ga", 0.6667, 0.8333, 0.219], ["Ga", 0.5, 0.0, 0.219], ["Ga", 0.6667, 0.3333, 0.219], ["Ga", 0.8333, 0.6667, 0.219], ["Ga", 0.8333, 0.1667, 0.219], ["N", 0.1667, 0.6667, 0.2325], ["N", 0.3333, 1.0, 0.2325], ["N", 0.1667, 0.1667, 0.2325], ["N", 0.3333, 0.5, 0.2325], ["N", 0.5, 0.8333, 0.2325], ["N", 0.5, 0.3333, 0.2325], ["N", 0.6667, 0.6667, 0.2325], ["N", 0.8333, 1.0, 0.2325], ["N", 0.6667, 0.1667, 0.2325], ["N", 0.8333, 0.5, 0.2325], ["N", 0.0, 0.8333, 0.2325], ["N", 1.0, 0.3333, 0.2325], ["H", 0.3333, 1.0, 0.254], ["H", 0.1667, 0.1667, 0.254], ["H", 0.3333, 0.5, 0.254], ["H", 0.5, 0.8333, 0.254], ["H", 0.6667, 0.6667, 0.254], ["H", 0.6667, 0.1667, 0.254], ["H", 0.8333, 0.5, 0.254], ["H", 0.0, 0.8333, 0.254], ["H", 1.0, 0.3333, 0.254], ["Ta", 0.7645, 0.7629, 0.6572], ["O", 0.8724, 0.3065, 0.7178], ["O", 0.6714, 0.4783, 0.9299], ["O", 0.0723, 0.5081, 0.6995], ["Ta", 0.6229, 0.0867, 0.6612], ["O", 0.2754, 0.6458, 0.9588], ["O", 0.4559, 0.2772, 0.7831], ["O", 0.5497, 0.4855, 0.9661], ["O", 0.894, 0.0736, 0.9135], ["O", 0.3305, 0.0539, 0.8226], ["O", 0.1819, 0.3212, 0.9639], ["B", 0.1821, 0.867, 0.6591], ["O", 0.755, 0.0542, 0.6811], ["O", 0.6304, 0.3125, 0.9657], ["Ta", 0.9814, 0.7093, 0.8772], ["O", 0.0182, 0.0174, 0.9611], ["B", 0.894, 0.3572, 0.6426], ["O", 0.2314, 0.8007, 0.6768], ["B", 0.3507, 0.8305, 0.6897], ["O", 0.6235, 0.2889, 0.892], ["O", 0.1835, 0.8583, 0.6312], ["O", 0.2601, 0.6465, 0.7606], ["O", 0.0754, 0.3616, 0.7436], ["B", 0.2063, 0.9122, 0.7588], ["O", 0.996, 0.5941, 0.7873], ["B", 0.5521, 0.0489, 0.9437], ["O", 0.4441, 0.3622, 0.6871], ["O", 0.5803, 0.2276, 0.6685], ["O", 0.8473, 0.6792, 0.7753], ["O", 0.69, 0.1409, 0.8707], ["Ta", 0.2097, 0.5381, 0.728], ["O", 0.2033, 0.0226, 0.7712], ["B", 0.8137, 0.9425, 0.9063], ["O", 0.624, 0.5574, 0.7318], ["O", 0.0745, 0.036, 0.8269], ["Ta", 0.5091, 0.5465, 0.698], ["O", 0.0831, 0.7867, 0.7568], ["O", 0.8078, 0.2218, 0.6313], ["O", 0.8678, 0.3574, 0.6711], ["Ta", 0.2756, 0.165, 0.7992], ["O", 0.1439, 0.2289, 0.7931], ["O", 0.1368, 0.2888, 0.6309], ["O", 0.5316, 0.7216, 0.7605], ["B", 0.3562, 0.1006, 0.9425], ["O", 0.4705, 0.8854, 0.7923], ["O", 0.3232, 0.8388, 0.8326], ["Ta", 0.7347, 0.0165, 0.8537], ["O", 0.9415, 0.153, 0.8558], ["O", 0.8025, 0.023, 0.8129], ["O", 0.9058, 0.91, 0.6823], ["B", 0.048, 0.9978, 0.6743], ["O", 0.7291, 0.9002, 0.8827], ["B", 0.2692, 0.9246, 0.8331], ["O", 0.5933, 0.7455, 0.9634], ["O", 0.3675, 0.3182, 0.828], ["Ta", 0.9984, 0.8583, 0.9429], ["O", 0.9839, 0.4728, 0.6291], ["Ta", 0.4361, 0.8279, 0.7535], ["Ta", 0.7577, 0.9539, 0.714], ["B", 0.4504, 0.874, 0.8202], ["O", 0.1697, 0.1965, 0.9127], ["O", 0.6568, 0.5699, 0.6687], ["O", 0.047, 0.8634, 0.9055], ["O", 0.6687, 0.4106, 0.6254], ["Ta", 0.0418, 0.2257, 0.937], ["O", 0.9802, 0.5175, 0.9624], ["Ta", 0.6811, 0.6842, 0.7605], ["O", 0.5556, 0.8982, 0.8387], ["O", 0.9692, 0.5695, 0.8484], ["O", 0.0981, 0.1395, 0.6711], ["O", 0.8085, 0.6009, 0.8896], ["B", 0.639, 0.1755, 0.8946], ["O", 0.8006, 0.8574, 0.7439], ["B", 0.0409, 0.9185, 0.8418], ["O", 0.4557, 0.4899, 0.6296], ["Ta", 0.5918, 0.4443, 0.8893], ["O", 0.1262, 0.8236, 0.9614], ["O", 0.6078, 0.0147, 0.9656], ["O", 0.3464, 0.7459, 0.7125], ["O", 0.5425, 0.0042, 0.6278], ["O", 0.139, 0.8715, 0.8465], ["B", 0.9737, 0.693, 0.7722], ["O", 0.6494, 0.7659, 0.6951], ["B", 0.3987, 0.5691, 0.6414], ["O", 0.9626, 0.328, 0.8132], ["O", 0.3311, 0.1125, 0.9147], ["B", 0.9513, 0.2599, 0.7316], ["O", 0.8589, 0.7195, 0.631], ["O", 0.9218, 0.8274, 0.855], ["O", 0.4183, 0.023, 0.9495], ["B", 0.0824, 0.1601, 0.6425], ["O", 0.1296, 0.9391, 0.6737], ["Ta", 0.5194, 0.3456, 0.6507], ["O", 0.4757, 0.9468, 0.6831], ["O", 0.0888, 0.657, 0.9039], ["B", 0.9396, 0.3967, 0.6956], ["B", 0.2941, 0.2111, 0.907], ["O", 0.901, 0.1977, 0.9626], ["O", 0.3516, 0.4984, 0.7231], ["Ta", 0.9855, 0.163, 0.8177], ["Ta", 0.6547, 0.6589, 0.9388], ["O", 0.6723, 0.8185, 0.6327], ["O", 0.3462, 0.6379, 0.6277], ["O", 0.6137, 0.481, 0.8512], ["O", 0.8081, 0.8355, 0.9233], ["O", 0.9083, 0.1223, 0.7322], ["O", 0.0742, 0.3988, 0.9203], ["O", 0.6164, 0.0964, 0.918], ["O", 0.5926, 0.5793, 0.7965], ["O", 0.4061, 0.5805, 0.6701], ["O", 0.8359, 0.7018, 0.9618], ["O", 0.6086, 0.9516, 0.7334], ["Ta", 0.5493, 0.4141, 0.813], ["Ta", 0.1166, 0.5705, 0.9358], ["O", 0.3763, 0.2075, 0.6297], ["O", 0.3985, 0.3283, 0.8939], ["O", 0.0028, 0.0332, 0.629], ["O", 0.3289, 0.9233, 0.7506], ["Ta", 0.91, 0.4653, 0.8156], ["B", 0.6119, 0.4111, 0.9545], ["O", 0.7199, 0.3879, 0.8121], ["O", 0.3209, 0.1633, 0.9625], ["O", 0.559, 0.599, 0.9054]]}, "structure_after_r2scan": {"lattice_angstrom": [[9.567, 5.524, 0.0], [-9.567, 5.524, 0.0], [0.0, 0.0, 47.434]], "sites_fractional": [["Ga", 0.0011, 0.4985, 0.5911], ["Ga", 0.1677, 0.8352, 0.5931], ["Ga", 0.9997, 0.0023, 0.5909], ["Ga", 0.1623, 0.326, 0.5923], ["Ga", 0.3323, 0.6617, 0.5907], ["Ga", 0.3365, 0.1686, 0.5908], ["Ga", 0.4933, 0.4973, 0.5898], ["Ga", 0.6649, 0.8315, 0.5926], ["Ga", 0.5018, 0.9993, 0.5899], ["Ga", 0.6684, 0.3419, 0.589], ["Ga", 0.8364, 0.6681, 0.592], ["Ga", 0.8299, 0.1732, 0.5925], ["N", 0.1673, 0.6679, 0.5789], ["N", 0.3348, 0.0001, 0.5785], ["N", 0.169, 0.1648, 0.5774], ["N", 0.3255, 0.4925, 0.5767], ["N", 0.5, 0.8305, 0.5778], ["N", 0.4987, 0.3353, 0.5762], ["N", 0.6661, 0.6652, 0.5788], ["N", 0.8288, 0.0028, 0.5794], ["N", 0.6654, 0.1715, 0.5774], ["N", 0.839, 0.5059, 0.5771], ["N", 0.002, 0.836, 0.5783], ["N", 0.9992, 0.3306, 0.5778], ["Ga", 0.1667, 0.667, 0.5374], ["Ga", 0.3331, 0.9999, 0.5371], ["Ga", 0.1674, 0.1671, 0.5368], ["Ga", 0.3315, 0.4983, 0.5364], ["Ga", 0.5003, 0.8325, 0.5368], ["Ga", 0.4994, 0.3334, 0.536], ["Ga", 0.667, 0.6666, 0.5372], ["Ga", 0.8324, 0.0007, 0.5376], ["Ga", 0.667, 0.1675, 0.5366], ["Ga", 0.8347, 0.5016, 0.5365], ["Ga", 0.0007, 0.8338, 0.5372], ["Ga", 0.0002, 0.3327, 0.537], ["N", 0.0, 0.5, 0.5233], ["N", 0.1667, 0.8333, 0.5233], ["N", 0.0, 0.0, 0.5233], ["N", 0.1667, 0.3333, 0.5233], ["N", 0.3333, 0.6667, 0.5233], ["N", 0.3333, 0.1667, 0.5233], ["N", 0.5, 0.5, 0.5233], ["N", 0.6667, 0.8333, 0.5233], ["N", 0.5, 0.0, 0.5233], ["N", 0.6667, 0.3333, 0.5233], ["N", 0.8333, 0.6667, 0.5233], ["N", 0.8333, 0.1667, 0.5233], ["Ga", 0.0, 0.5, 0.482], ["Ga", 0.1667, 0.8333, 0.482], ["Ga", 0.0, 0.0, 0.482], ["Ga", 0.1667, 0.3333, 0.482], ["Ga", 0.3333, 0.6667, 0.482], ["Ga", 0.3333, 0.1667, 0.482], ["Ga", 0.5, 0.5, 0.482], ["Ga", 0.6667, 0.8333, 0.482], ["Ga", 0.5, 0.0, 0.482], ["Ga", 0.6667, 0.3333, 0.482], ["Ga", 0.8333, 0.6667, 0.482], ["Ga", 0.8333, 0.1667, 0.482], ["N", 0.1667, 0.6667, 0.4685], ["N", 0.3333, 1.0, 0.4685], ["N", 0.1667, 0.1667, 0.4685], ["N", 0.3333, 0.5, 0.4685], ["N", 0.5, 0.8333, 0.4685], ["N", 0.5, 0.3333, 0.4685], ["N", 0.6667, 0.6667, 0.4685], ["N", 0.8333, 1.0, 0.4685], ["N", 0.6667, 0.1667, 0.4685], ["N", 0.8333, 0.5, 0.4685], ["N", 0.0, 0.8333, 0.4685], ["N", 1.0, 0.3333, 0.4685], ["Ga", 0.1667, 0.6667, 0.4273], ["Ga", 0.3333, 1.0, 0.4273], ["Ga", 0.1667, 0.1667, 0.4273], ["Ga", 0.3333, 0.5, 0.4273], ["Ga", 0.5, 0.8333, 0.4273], ["Ga", 0.5, 0.3333, 0.4273], ["Ga", 0.6667, 0.6667, 0.4273], ["Ga", 0.8333, 1.0, 0.4273], ["Ga", 0.6667, 0.1667, 0.4273], ["Ga", 0.8333, 0.5, 0.4273], ["Ga", 0.0, 0.8333, 0.4273], ["Ga", 1.0, 0.3333, 0.4273], ["N", 0.0, 0.5, 0.4138], ["N", 0.1667, 0.8333, 0.4138], ["N", 0.0, 0.0, 0.4138], ["N", 0.1667, 0.3333, 0.4138], ["N", 0.3333, 0.6667, 0.4138], ["N", 0.3333, 0.1667, 0.4138], ["N", 0.5, 0.5, 0.4138], ["N", 0.6667, 0.8333, 0.4138], ["N", 0.5, 0.0, 0.4138], ["N", 0.6667, 0.3333, 0.4138], ["N", 0.8333, 0.6667, 0.4138], ["N", 0.8333, 0.1667, 0.4138], ["Ga", 0.0, 0.5, 0.3725], ["Ga", 0.1667, 0.8333, 0.3725], ["Ga", 0.0, 0.0, 0.3725], ["Ga", 0.1667, 0.3333, 0.3725], ["Ga", 0.3333, 0.6667, 0.3725], ["Ga", 0.3333, 0.1667, 0.3725], ["Ga", 0.5, 0.5, 0.3725], ["Ga", 0.6667, 0.8333, 0.3725], ["Ga", 0.5, 0.0, 0.3725], ["Ga", 0.6667, 0.3333, 0.3725], ["Ga", 0.8333, 0.6667, 0.3725], ["Ga", 0.8333, 0.1667, 0.3725], ["N", 0.1667, 0.6667, 0.359], ["N", 0.3333, 1.0, 0.359], ["N", 0.1667, 0.1667, 0.359], ["N", 0.3333, 0.5, 0.359], ["N", 0.5, 0.8333, 0.359], ["N", 0.5, 0.3333, 0.359], ["N", 0.6667, 0.6667, 0.359], ["N", 0.8333, 1.0, 0.359], ["N", 0.6667, 0.1667, 0.359], ["N", 0.8333, 0.5, 0.359], ["N", 0.0, 0.8333, 0.359], ["N", 1.0, 0.3333, 0.359], ["H", 0.3333, 1.0, 0.3375], ["H", 0.1667, 0.1667, 0.3375], ["H", 0.3333, 0.5, 0.3375], ["H", 0.5, 0.8333, 0.3375], ["H", 0.6667, 0.6667, 0.3375], ["H", 0.6667, 0.1667, 0.3375], ["H", 0.8333, 0.5, 0.3375], ["H", 0.0, 0.8333, 0.3375], ["H", 1.0, 0.3333, 0.3375], ["Ga", 0.997, 0.498, 0.0008], ["Ga", 0.1696, 0.8333, 0.0008], ["Ga", 0.0026, 0.0061, 0.0015], ["Ga", 0.169, 0.3334, 0.0013], ["Ga", 0.3295, 0.664, 0.998], ["Ga", 0.3335, 0.1643, 0.0006], ["Ga", 0.5023, 0.4967, 0.0028], ["Ga", 0.658, 0.8266, 0.999], ["Ga", 0.5115, 0.003, 0.9984], ["Ga", 0.6635, 0.3293, 0.0037], ["Ga", 0.8358, 0.6704, 0.0023], ["Ga", 0.8313, 0.1638, 0.9959], ["N", 0.1655, 0.6652, 0.0134], ["N", 0.3397, 0.9982, 0.0127], ["N", 0.1687, 0.1665, 0.0148], ["N", 0.3374, 0.5036, 0.0131], ["N", 0.4947, 0.8293, 0.0126], ["N", 0.4962, 0.3291, 0.0156], ["N", 0.6682, 0.6672, 0.0146], ["N", 0.8283, 0.9955, 0.0115], ["N", 0.673, 0.1685, 0.0144], ["N", 0.8323, 0.5017, 0.0138], ["N", 0.0034, 0.8376, 0.0139], ["N", 0.0004, 0.3335, 0.0134], ["Ga", 0.167, 0.6664, 0.0546], ["Ga", 0.3351, 1.0, 0.0542], ["Ga", 0.1674, 0.1669, 0.0553], ["Ga", 0.3336, 0.5011, 0.0546], ["Ga", 0.4987, 0.8326, 0.054], ["Ga", 0.4989, 0.3324, 0.0559], ["Ga", 0.6671, 0.6676, 0.0553], ["Ga", 0.8319, 0.9999, 0.0538], ["Ga", 0.6681, 0.1661, 0.0549], ["Ga", 0.8337, 0.5004, 0.0552], ["Ga", 0.0009, 0.8344, 0.0551], ["Ga", 0.9993, 0.3327, 0.0543], ["N", 0.0, 0.5, 0.0682], ["N", 0.1667, 0.8333, 0.0682], ["N", 0.0, 0.0, 0.0682], ["N", 0.1667, 0.3333, 0.0682], ["N", 0.3333, 0.6667, 0.0682], ["N", 0.3333, 0.1667, 0.0682], ["N", 0.5, 0.5, 0.0682], ["N", 0.6667, 0.8333, 0.0682], ["N", 0.5, 0.0, 0.0682], ["N", 0.6667, 0.3333, 0.0682], ["N", 0.8333, 0.6667, 0.0682], ["N", 0.8333, 0.1667, 0.0682], ["Ga", 0.0, 0.5, 0.1095], ["Ga", 0.1667, 0.8333, 0.1095], ["Ga", 0.0, 0.0, 0.1095], ["Ga", 0.1667, 0.3333, 0.1095], ["Ga", 0.3333, 0.6667, 0.1095], ["Ga", 0.3333, 0.1667, 0.1095], ["Ga", 0.5, 0.5, 0.1095], ["Ga", 0.6667, 0.8333, 0.1095], ["Ga", 0.5, 0.0, 0.1095], ["Ga", 0.6667, 0.3333, 0.1095], ["Ga", 0.8333, 0.6667, 0.1095], ["Ga", 0.8333, 0.1667, 0.1095], ["N", 0.1667, 0.6667, 0.123], ["N", 0.3333, 1.0, 0.123], ["N", 0.1667, 0.1667, 0.123], ["N", 0.3333, 0.5, 0.123], ["N", 0.5, 0.8333, 0.123], ["N", 0.5, 0.3333, 0.123], ["N", 0.6667, 0.6667, 0.123], ["N", 0.8333, 1.0, 0.123], ["N", 0.6667, 0.1667, 0.123], ["N", 0.8333, 0.5, 0.123], ["N", 0.0, 0.8333, 0.123], ["N", 1.0, 0.3333, 0.123], ["Ga", 0.1667, 0.6667, 0.1643], ["Ga", 0.3333, 1.0, 0.1643], ["Ga", 0.1667, 0.1667, 0.1643], ["Ga", 0.3333, 0.5, 0.1643], ["Ga", 0.5, 0.8333, 0.1643], ["Ga", 0.5, 0.3333, 0.1643], ["Ga", 0.6667, 0.6667, 0.1643], ["Ga", 0.8333, 1.0, 0.1643], ["Ga", 0.6667, 0.1667, 0.1643], ["Ga", 0.8333, 0.5, 0.1643], ["Ga", 0.0, 0.8333, 0.1643], ["Ga", 1.0, 0.3333, 0.1643], ["N", 0.0, 0.5, 0.1778], ["N", 0.1667, 0.8333, 0.1778], ["N", 0.0, 0.0, 0.1778], ["N", 0.1667, 0.3333, 0.1778], ["N", 0.3333, 0.6667, 0.1778], ["N", 0.3333, 0.1667, 0.1778], ["N", 0.5, 0.5, 0.1778], ["N", 0.6667, 0.8333, 0.1778], ["N", 0.5, 0.0, 0.1778], ["N", 0.6667, 0.3333, 0.1778], ["N", 0.8333, 0.6667, 0.1778], ["N", 0.8333, 0.1667, 0.1778], ["Ga", 0.0, 0.5, 0.219], ["Ga", 0.1667, 0.8333, 0.219], ["Ga", 0.0, 0.0, 0.219], ["Ga", 0.1667, 0.3333, 0.219], ["Ga", 0.3333, 0.6667, 0.219], ["Ga", 0.3333, 0.1667, 0.219], ["Ga", 0.5, 0.5, 0.219], ["Ga", 0.6667, 0.8333, 0.219], ["Ga", 0.5, 0.0, 0.219], ["Ga", 0.6667, 0.3333, 0.219], ["Ga", 0.8333, 0.6667, 0.219], ["Ga", 0.8333, 0.1667, 0.219], ["N", 0.1667, 0.6667, 0.2325], ["N", 0.3333, 1.0, 0.2325], ["N", 0.1667, 0.1667, 0.2325], ["N", 0.3333, 0.5, 0.2325], ["N", 0.5, 0.8333, 0.2325], ["N", 0.5, 0.3333, 0.2325], ["N", 0.6667, 0.6667, 0.2325], ["N", 0.8333, 1.0, 0.2325], ["N", 0.6667, 0.1667, 0.2325], ["N", 0.8333, 0.5, 0.2325], ["N", 0.0, 0.8333, 0.2325], ["N", 1.0, 0.3333, 0.2325], ["H", 0.3333, 1.0, 0.254], ["H", 0.1667, 0.1667, 0.254], ["H", 0.3333, 0.5, 0.254], ["H", 0.5, 0.8333, 0.254], ["H", 0.6667, 0.6667, 0.254], ["H", 0.6667, 0.1667, 0.254], ["H", 0.8333, 0.5, 0.254], ["H", 0.0, 0.8333, 0.254], ["H", 1.0, 0.3333, 0.254], ["Ta", 0.7688, 0.7588, 0.6564], ["O", 0.8764, 0.2984, 0.7177], ["O", 0.6879, 0.4856, 0.9298], ["O", 0.0781, 0.4973, 0.6989], ["Ta", 0.6245, 0.0805, 0.6607], ["O", 0.2865, 0.6463, 0.959], ["O", 0.4841, 0.2828, 0.7818], ["O", 0.5594, 0.4898, 0.9654], ["O", 0.9195, 0.0763, 0.9124], ["O", 0.3637, 0.0558, 0.8203], ["O", 0.1994, 0.3274, 0.964], ["B", 0.1851, 0.8592, 0.6587], ["O", 0.7574, 0.0455, 0.68], ["O", 0.6402, 0.3171, 0.9652], ["Ta", 0.0081, 0.7214, 0.878], ["O", 0.0312, 0.0222, 0.9612], ["B", 0.8945, 0.3531, 0.6425], ["O", 0.2324, 0.7943, 0.6774], ["B", 0.3536, 0.8232, 0.6894], ["O", 0.6559, 0.302, 0.8908], ["O", 0.1906, 0.8481, 0.6309], ["O", 0.2683, 0.6411, 0.7597], ["O", 0.0802, 0.355, 0.7435], ["B", 0.2219, 0.9117, 0.7575], ["O", 0.0215, 0.6067, 0.787], ["B", 0.5777, 0.0613, 0.9444], ["O", 0.4507, 0.3571, 0.687], ["O", 0.5799, 0.2195, 0.6676], ["O", 0.8577, 0.668, 0.7722], ["O", 0.7173, 0.146, 0.8716], ["Ta", 0.2164, 0.5302, 0.7274], ["O", 0.2252, 0.0234, 0.7709], ["B", 0.8364, 0.9451, 0.9052], ["O", 0.6322, 0.5508, 0.7307], ["O", 0.118, 0.0561, 0.8285], ["Ta", 0.5138, 0.5418, 0.6973], ["O", 0.0937, 0.792, 0.7545], ["O", 0.8084, 0.2182, 0.6309], ["O", 0.87, 0.3515, 0.6712], ["Ta", 0.305, 0.1681, 0.7984], ["O", 0.1762, 0.2365, 0.7921], ["O", 0.1369, 0.2847, 0.6305], ["O", 0.5385, 0.7119, 0.7594], ["B", 0.3756, 0.1046, 0.9429], ["O", 0.4831, 0.8811, 0.7912], ["O", 0.3599, 0.8486, 0.8346], ["Ta", 0.7698, 0.0307, 0.8532], ["O", 0.9727, 0.1642, 0.8568], ["O", 0.8479, 0.0479, 0.8119], ["O", 0.9104, 0.9073, 0.6822], ["B", 0.052, 0.9937, 0.6738], ["O", 0.7563, 0.9053, 0.8809], ["B", 0.3057, 0.9344, 0.8342], ["O", 0.6035, 0.7529, 0.9621], ["O", 0.3998, 0.3164, 0.828], ["Ta", 0.0109, 0.8624, 0.9435], ["O", 0.982, 0.4693, 0.6289], ["Ta", 0.4456, 0.8202, 0.7525], ["Ta", 0.7684, 0.9491, 0.7125], ["B", 0.4808, 0.8818, 0.8194], ["O", 0.1976, 0.2071, 0.9129], ["O", 0.6559, 0.5642, 0.6671], ["O", 0.0682, 0.8738, 0.9066], ["O", 0.6691, 0.4039, 0.6251], ["Ta", 0.0621, 0.2291, 0.9368], ["O", 0.9892, 0.5152, 0.9616], ["Ta", 0.6904, 0.6769, 0.7593], ["O", 0.5964, 0.9158, 0.8356], ["O", 0.9986, 0.5895, 0.848], ["O", 0.1034, 0.1356, 0.6706], ["O", 0.8332, 0.6128, 0.8894], ["B", 0.6677, 0.1871, 0.8948], ["O", 0.8068, 0.8487, 0.7426], ["B", 0.084, 0.9388, 0.8435], ["O", 0.4544, 0.482, 0.629], ["Ta", 0.6163, 0.4531, 0.8885], ["O", 0.1369, 0.8243, 0.9618], ["O", 0.633, 0.0282, 0.9666], ["O", 0.3531, 0.7371, 0.7115], ["O", 0.5467, 0.9995, 0.6272], ["O", 0.1807, 0.8911, 0.849], ["B", 0.9891, 0.6944, 0.7704], ["O", 0.6543, 0.7587, 0.6941], ["B", 0.3988, 0.5617, 0.6412], ["O", 0.0064, 0.3502, 0.8148], ["O", 0.3608, 0.1235, 0.915], ["B", 0.9578, 0.2534, 0.7312], ["O", 0.8621, 0.7142, 0.6304], ["O", 0.9598, 0.8453, 0.8547], ["O", 0.4413, 0.0303, 0.9505], ["B", 0.0838, 0.1566, 0.6423], ["O", 0.1308, 0.9328, 0.6719], ["Ta", 0.5192, 0.3389, 0.65], ["O", 0.4772, 0.9396, 0.6824], ["O", 0.1111, 0.665, 0.9043], ["B", 0.9438, 0.3885, 0.6955], ["B", 0.3211, 0.2197, 0.9068], ["O", 0.9184, 0.2017, 0.9614], ["O", 0.3562, 0.4879, 0.7229], ["Ta", 0.0277, 0.1848, 0.8185], ["Ta", 0.6669, 0.6643, 0.9386], ["O", 0.6759, 0.8124, 0.632], ["O", 0.3502, 0.634, 0.6276], ["O", 0.6435, 0.4898, 0.8506], ["O", 0.8243, 0.8375, 0.9226], ["O", 0.9186, 0.1164, 0.7305], ["O", 0.0909, 0.4008, 0.9196], ["O", 0.6411, 0.1111, 0.9189], ["O", 0.6106, 0.5783, 0.7966], ["O", 0.4041, 0.5697, 0.67], ["O", 0.8456, 0.7058, 0.962], ["O", 0.6166, 0.9428, 0.7321], ["Ta", 0.58, 0.4162, 0.8123], ["Ta", 0.1296, 0.5704, 0.9359], ["O", 0.3754, 0.2017, 0.6292], ["O", 0.4231, 0.3324, 0.8919], ["O", 0.0024, 0.0294, 0.6288], ["O", 0.3412, 0.919, 0.7486], ["Ta", 0.9434, 0.4799, 0.8159], ["B", 0.6245, 0.4176, 0.9541], ["O", 0.7524, 0.3939, 0.8119], ["O", 0.3294, 0.1594, 0.9624], ["O", 0.5785, 0.6054, 0.9042]]}, "definitions": "The barrier for holes is the channel's valence edge less the insulator's, and that for electrons is the insulator's conduction edge less the channel's. By our own rule, the glass's valence edge passes over one filled level for every 20 anions, which in oxides usually puts it 0.2 to 0.7 eV under the highest, and with nitrogen can put it further. Its conduction edge passes over up to as many empty levels that are spread over fewer than ten atoms.", "run_times": ["r²SCAN and HSE06 on the channel's crystal (4 atoms): 11 s on 16 vCPUs (Intel Xeon).", "melt, quench and vibrations of the glass with PET-MAD, 6 runs (108 atoms): 2,777 to 2,928 s each on 4 vCPUs (AMD EPYC).", "r²SCAN relaxation of the glass in the DFT code, 6 runs (108 atoms): 196 to 463 s each on 16 vCPUs (AMD EPYC).", "levels of the glass in the DFT code, once with HSE06 and twice with dielectric-dependent PBE0, 6 runs (108 atoms): 207 to 938 s each on 16 vCPUs (AMD EPYC).", "melt and quench of the insulator on the channel with PET-MAD, 10 runs (291 atoms): 809 to 2,109 s each on 16 vCPUs (AMD EPYC, Intel Xeon).", "r²SCAN relaxation of the stack in the DFT code, 10 runs (381 atoms): 459 to 954 s each on 16 vCPUs (AMD EPYC, Intel Xeon)."]}